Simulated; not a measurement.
{"formula": "BaRu4Sn6", "space_group": "I-42m", "property": "Bader charges", "method": {"name": "r²SCAN, with Bader's analysis of the density", "program": "our DFT code", "known_error": "In our tests on over 100 crystals, our DFT code's and VASP's mean charges of an element differed by 0.01 e in the median, and by about 0.3 e at most, in perchlorates, where our DFT code's match a calculation with all the electrons."}, "notes": ["Sites are numbered by element in the order of the structure's list, and are given only where an element's atoms differ by 0.05 e or more.", "A Bader charge is not an oxidation state: in a salt it's usually smaller, and in an alloy it also counts how the atoms share the space.", "Our own script averages the atoms' charges, and gives any maximum of the density on a bond between two like atoms of a non-metal or metalloid to those atoms.", "Electrons between the atoms, as in an electride, count as an atom's unless the density has a maximum there.", "The values leave out spin–orbit coupling."], "structure": {"cell": {"a": 7.02, "c": 9.812}, "sites": [["Ba", "2a", 0, 0, 0], ["Ru", "8i", 0.1594, 0.1594, 0.4152], ["Sn", "4c", 0, 0.5, 0], ["Sn", "8i", 0.1849, 0.1849, 0.7031]], "relaxed_in": "r²SCAN", "starting_structure": "a calculated one, made by putting other elements into a structure from the Materials Project or the Crystallography Open Database and relaxing it with the learned potential PET-OMat"}, "values": {"mean_charges_e": {"Ba": 1.17, "Ru": -0.69, "Sn": 0.27}, "charges_of_unlike_sites_e": {"Sn1": 0.21, "Sn2": 0.3}, "mean_basin_volumes_Å3": {"Ba": 24.4, "Ru": 19.7, "Sn": 23.1}}, "ground_state": {"method": "r²SCAN", "program": "our DFT code", "energy_above_hull_meV_per_atom": 38, "magnetic_order": "none"}, "run_times": {"this_property": ["Our DFT code, r²SCAN single point with Bader charges (11 atoms, 7×7×7 k-mesh): 50 s on 4 vCPUs (AMD EPYC)."]}}